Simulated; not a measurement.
{"formula": "MnSn2", "space_group": "I4/mcm", "property": "surface energy and work function", "of": {"face": "(1 0 0)", "termination": "Sn, with Mn at 1.12 Å beneath it as cut"}, "method": {"name": "r²SCAN on a slab", "program": "dft", "known_error": "In our r²SCAN tests on four faces of Fe and Ni, work functions were 0.25 to 1.0 eV too low, and Fe's mean surface energy matched measurement; other magnets' are untested."}, "notes": ["The slab was started in the crystal's magnetic order, and no other was tried at the face.", "The surface stress is rough: in our test on one face of a metal, it went from 0.8 to 1.9 N/m with the mesh and the thickness.", "The moments are sizes, for each element's outermost atoms, however deep those lie. Each is within a sphere whose radius is about 0.4 of its atom's shortest bond, so a change in that bond at the face changes the value by that alone.", "The cut breaks 32.0 Sn–Sn (3.22 to 3.57 Å) and 21.3 Mn–Sn (2.87 to 2.88 Å) bonds per nm², for the two new faces together.", "The slab is bare and stoichiometric. A learned potential (PET-OMat) chose its cut and starting positions, from which r²SCAN relaxed it. A reconstruction may have been missed, and no other thickness was tried.", "The values leave out spin–orbit coupling.", "The remaining notes are on the crystal's structure and ground state.", "r²SCAN puts grey tin, the reference for Sn, about 0.1 eV per atom too far below white tin, the metal (against the real difference in Mehl et al., arXiv:2010.07168). So a metal's formation energy can be about 0.1 eV too high for each Sn atom, as our fit to measured intermetallics also finds, with a wide scatter. That changes its energy above the hull only where elemental Sn is a competing phase.", "r²SCAN can give a metal moments that are too large, or that the real one lacks, and can choose the wrong order.", "r²SCAN's large moments on Mn made several metals' volumes over 5% too large in our tests."], "caution": "The crystal's structure or ground state is in some doubt; see the notes after the results.", "structure": {"cell": {"a": 6.734, "c": 5.577}, "sites": [["Mn", "4a", 0, 0, 0.25], ["Sn", "8h", 0.1656, 0.6656, 0]], "relaxed_in": "r²SCAN", "starting_structure": "a measured one from the Crystallography Open Database", "slab": {"atoms": 48, "thickness_A": 13.5, "surface_cell": {"a": 6.73, "b": 11.15, "gamma": 90.0}}}, "values": {"surface_energy_J_per_m2": 0.93, "work_function_eV": 4.33, "tensile_surface_stress_averaged_over_directions_N_per_m": 0.3, "outer_atoms_move_out_from_slab_middle_A": {"Sn": -0.08}, "moment_within_spheres_of_topmost_atoms_μB": {"Mn": 3.85}, "their_moment_within_spheres_in_the_crystal_μB": {"Mn": 3.58}}, "ground_state": {"method": "r²SCAN", "program": "dft", "energy_above_hull_meV_per_atom": 49, "magnetic_order": "antiferromagnetic"}, "notes_on_the_results": {"notes": ["Another cut of this face gives 0.9 J/m², as the mean of its two sides.", "Another cut of this face gives 0.91 J/m², as the mean of its two sides.", "The remaining notes are on the crystal's structure and ground state.", "Its volume ends 6% larger than in the measured structure from which it began, which is beyond the usual error.", "In its magnetic order, a distortion shifts atoms by up to 0.03 Å, which is averaged out in the structure that is given."]}, "run_times": {"this_property": ["The learned potential PET-OMat, first guess at the structure, which DFT may not use (24 atoms): 9 s on 4 vCPUs (Intel Xeon).", "The learned potential PET-OMat, screening and relaxations of candidate slabs, 3 runs (at most 96 atoms): from 40 s (1 face) to 93 s (6 faces) on 16 vCPUs (Intel Xeon), summing to 2.9 min.", "r²SCAN relaxation in a fixed cell, 4 runs (spin-polarised, cell with vacuum): from 22 min (48 atoms, 24 k-points, 6 steps) to 4.2 h (72 atoms, 16 k-points, 5 steps) on 16 vCPUs (AMD EPYC), summing to 6.5 h.", "r²SCAN relaxation in a fixed cell (72 atoms, 18 k-points, spin-polarised, cell with vacuum, 6 steps): 23 min on 32 vCPUs (AMD EPYC).", "r²SCAN single point, 2 runs (72 atoms, spin-polarised, cell with vacuum): 19 min (30 k-points) and 47 min (36 k-points) on 32 vCPUs.", "r²SCAN single point, 6 runs (spin-polarised): from 1.7 min (24 atoms, 450 k-points) to 19 min (48 atoms, 45 k-points, cell with vacuum) on 16 vCPUs (AMD EPYC), summing to 56 min.", "Together these used 166 vCPU-hours.", "These runs were for 5 cuts of its faces together."]}}